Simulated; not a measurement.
{"formula": "ZnV3O8", "space_group": "P1", "property": "relaxed structure and formation energy", "method": {"name": "r²SCAN", "program": "dft", "known_error": "On oxides and halides in our tests, it missed measured formation enthalpies by 0.07 eV per atom and volumes by 1% on average. Its competing phases and elements may have used any of our builds. Put on one zero, their energies agreed within 0.13 meV per atom in nine of ten, but about one magnetic run in fifty ended in another state."}, "notes": ["A learned potential took the relaxation's first steps, and DFT finished it. No distortion of lower symmetry was looked for, except any that an order of spins or orbitals brings, so the crystal may be unstable against one.", "The hull is built from a list of measured and predicted phases of these elements, in the same method. Most of those were relaxed by a learned potential and then loosely by DFT, which in a few left the potential's cell as it was.", "In our tests the cohesive energies of 22 transition metals missed by 0.4 eV per atom on average, and a compound carries its elements' errors in proportion.", "A label such as V1 counts that element's sites, in the structure's order.", "The formation energy is relative to hcp Zn, bcc V and O₂ molecules.", "r²SCAN can choose the wrong magnetic order, or give one to a crystal that really has none."], "caution": "Some of these results are doubtful; see the notes after them.", "values": {"formation_energy_eV_per_atom": -2.358, "energy_above_hull_meV_per_atom": 57, "cohesive_energy_eV_per_atom": 5.54, "band_gap_eV": 0.37, "gap_is_direct": false, "least_direct_gap_eV": 0.59, "density_g_per_cm3": 4.18, "volume_Å3_per_atom": 11.47, "magnetic_order": "ferromagnetic", "kind_of_order_is_decided_in_this_method": true, "net_moment_μB_per_formula_unit": 1.0, "dimensions_of_bonding": 3, "is_polar": true, "nearest_neighbours_Å": {"V–O": 1.62, "Zn–O": 1.95}, "neighbours": {"Zn": "6 O (4 at 1.95 to 2.02 and 2 at 2.28 to 2.29 Å) [ZnO₆ octahedron, uneven bonds, angles 73 to 106°]", "V1": "6 O (1 at 1.72 and 5 at 1.92 to 2.13 Å) [VO₆ octahedron, uneven bonds, angles 74 to 102°]", "V2 and V3": "6 O at 1.62 to 2.20 Å [VO₆ octahedron, uneven bonds, angles 73 to 104°]", "O1": "3 V (2 at 1.92 and 1 at 2.03 Å) and 1 Zn at 2.29 Å", "O2": "2 V at 1.66 and 2.09 Å and 1 Zn at 2.28 Å", "O3": "3 V (1 at 1.93 and 2 at 1.94 Å)", "O4": "2 V at 1.95 and 2.13 Å and 2 Zn at 1.98 and 2.02 Å", "O5": "2 V at 1.72 and 1.86 Å (170° apart)", "O6": "3 V (1 at 1.78, 1 at 1.95 and 1 at 2.16 Å)", "O7": "2 V at 1.70 and 2.20 Å and 1 Zn at 1.96 Å", "O8": "1 V at 1.62 Å and 1 Zn at 1.95 Å (V–O–Zn 168°)"}, "shortest_distances_of_other_pairs_Å": {"Zn–V": 2.98, "V–V": 3.04, "Zn–Zn": 3.72}, "lowest_mixture_of_other_formulas": [{"formula": "Zn2V2O7", "space_group": "C2/c", "share_of_atoms": 0.458, "formation_energy_eV_per_atom": -2.244, "structure_is_from": "the Materials Project"}, {"formula": "V6O13", "space_group": "C2/m", "share_of_atoms": 0.396, "formation_energy_eV_per_atom": -2.591, "structure_is_from": "the Materials Project"}, {"formula": "V2O5", "space_group": "P4/n", "share_of_atoms": 0.146, "formation_energy_eV_per_atom": -2.478, "structure_is_from": "our own calculations"}], "energy_above_that_mixture_meV_per_atom": 57}, "measured": ["Measured on V3ZnO8 (Iba2): volume 12.44 Å³/atom (diffraction)."], "structure": {"cell": {"a": 3.725, "b": 6.29, "c": 6.398, "alpha": 105.32, "beta": 90.19, "gamma": 107.17}, "sites": [["Zn", "1a", 0, 0, 0], ["V", "1a", 0.609, 0.2014, 0.4161], ["V", "1a", 0.6525, 0.4091, 0.9942], ["V", "1a", 0.9133, 0.8032, 0.4227], ["O", "1a", 0.0692, 0.1219, 0.3717], ["O", "1a", 0.1947, 0.3777, 0.9921], ["O", "1a", 0.4457, 0.8724, 0.3899], ["O", "1a", 0.5641, 0.1181, 0.0698], ["O", "1a", 0.6665, 0.319, 0.6932], ["O", "1a", 0.7511, 0.4956, 0.3441], ["O", "1a", 0.8537, 0.7007, 0.065], ["O", "1a", 0.9439, 0.8632, 0.685]], "relaxed_in": "r²SCAN", "before_relaxation": {"source": "a calculated one from the Alexandria database", "space_group": "Cm", "cell": {"a": 12.328, "b": 3.736, "c": 6.527, "beta": 106.33}, "sites": [["Zn", "2a", 0, 0, 0], ["V", "2a", 0.1017, 0, 0.5742], ["V", "2a", 0.2962, 0, 0.0074], ["V", "2a", 0.403, 0, 0.5859], ["O", "2a", 0.0734, 0, 0.3111], ["O", "2a", 0.1506, 0, 0.9335], ["O", "2a", 0.2523, 0, 0.6548], ["O", "2a", 0.3389, 0, 0.3018], ["O", "2a", 0.443, 0, 0.9191], ["O", "2a", 0.5666, 0, 0.6047], ["O", "2a", 0.817, 0, 0.0034], ["O", "2a", 0.9439, 0, 0.623]]}}, "notes_on_the_results": {"notes": ["The crystal's relaxation began in space group Cm with 12 atoms in the primitive cell, and didn't keep that symmetry.", "Through its 6 O, Zn shares edges with 5 V, and corners with 2 Zn (Zn–O–Zn 137°) and 2 V. Through its 6 O, V1 shares edges with 2 Zn and 3 V, and corners with 4 V (V–O–V 151 to 170°). Through its 6 O, V2 shares edges with 2 Zn and 2 V, and corners with 1 Zn and 3 V (V–O–V 168 to 170°). Through its 6 O, V3 shares edges with 1 Zn and 3 V, and corners with 1 Zn and 3 V (V–O–V 149 to 151°).", "Another structure of this formula, a measured one (COD 1525827) in space group Iba2, lies 52 meV per atom below the crystal. That structure has a formation energy of −2.411 eV per atom and 12.3 Å³ per atom, and is listed with 48 atoms in its primitive cell. On its own mesh of k-points, that structure's gap is 1.1 eV in r²SCAN (a full calculation may find another magnetic order, and a gap that differs by about 1 eV).", "The V₂O₅ in the mixture lies 12 meV per atom below a measured form, which is in space group Pmmn (COD 2020756).", "The band gap is indirect, from the zone-boundary point k = (0.5, 0, 0) to the zone-boundary point k = (0, 0.5, 0). Both edges of the gap belong to the majority spin. The least direct gap within one spin lies at the zone-boundary point k = (0.5, −0.5, 0.5). Here k is in the reciprocal axes of the conventional cell.", "Without a U, the gap in r²SCAN of a compound with moments on an open d shell can be several times too narrow."]}, "run_times": {"relaxation_and_ground_state": ["The learned potential PET-OMat, first guess at the structure, which DFT may not use (12 atoms): 10 s on 4 vCPUs (AMD EPYC).", "r²SCAN single point, 3 runs (12 atoms): from 9 s (128 k-points, light settings) to 17 s (72 k-points, spin-polarised) on 4 vCPUs (Intel Xeon), summing to 42 s.", "r²SCAN single point, 13 runs (spin-polarised): from 9 s (24 atoms, 64 k-points, light settings) to 41 s (24 atoms, 144 k-points) on 16 vCPUs (Intel Xeon), summing to 4.7 min.", "r²SCAN relaxation, 3 runs (spin-polarised): from 24 s (12 atoms, 135 k-points, 8 steps) to 67 s (24 atoms, 80 k-points, 7 steps) on 16 vCPUs (Intel Xeon), summing to 2.5 min.", "r²SCAN single point with band energies, 3 runs (12 atoms, 300 k-points, spin-polarised): from 36 s (bands at 81 k-points) to 70 s (bands at 493 k-points) on 16 vCPUs (Intel Xeon), summing to 2.6 min.", "Together these used 2.6 vCPU-hours."]}}